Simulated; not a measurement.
{"formula": "Cs3MnBr5", "space_group": "I4/mcm", "property": "shifts of the vibrations at Γ with pressure", "method": {"name": "harmonic modes at Γ, from force constants by displacements in r²SCAN+U+rVV10, in cells with 2% less and more volume, with the shape and atoms relaxed, in the same magnetic order", "program": "The DFT code, with our own scripts for the modes and their slopes", "known_error": "We haven't tested a magnet's slopes against measurement, but in 14 insulators without moments, half of 62 measured slopes, all under 10 cm⁻¹ per GPa, were met within 0.4."}, "notes": ["A Grüneisen parameter is −d ln ν/d ln V, and a slope is that times the frequency over the bulk modulus, both at zero pressure and 0 K.", "Under 50 cm⁻¹ neither a Grüneisen parameter nor a slope counts as a value, since a small error in the forces can change them much.", "In our tests, two codes' Grüneisen parameters differed by up to 0.15 for lines above 170 cm⁻¹, and mostly by up to 0.4 for those from 90 to 150, and none under 90 was compared. For a line near 90 cm⁻¹ that pressure softens fast, they were −5.9 and −4.4.", "Polar modes are taken at their transverse frequencies.", "The remaining notes are on the crystal's structure and ground state.", "In our tests on five chlorides and bromides, the gap in r²SCAN with a U was up to 1.5 eV too narrow.", "r²SCAN+U+rVV10 can choose the wrong magnetic order, or give one to a crystal that really has none."], "caution": "The crystal's structure or ground state is in some doubt; see the notes after the results.", "values": {"highest_mode_slope_cm-1_per_GPa": 5.8, "highest_mode_gruneisen_parameter": 0.34, "least_gruneisen_parameter_of_modes_from_50_cm-1": 0.31, "modes": [{"frequency_cm-1": 24, "symmetry": "Eg", "allowed_in": "Raman", "gruneisen_parameter": null, "slope_cm-1_per_GPa": null, "kinetic_energy_and_motion": "Br 51%, Cs 36%"}, {"frequency_cm-1": 33, "symmetry": "Eu", "allowed_in": "infrared", "gruneisen_parameter": null, "slope_cm-1_per_GPa": null, "kinetic_energy_and_motion": "Br 66%, Cs 33%; turns MnBr₄ groups"}, {"frequency_cm-1": 38, "symmetry": "A2g", "allowed_in": "neither Raman nor infrared", "gruneisen_parameter": null, "slope_cm-1_per_GPa": null, "kinetic_energy_and_motion": "Cs 92%"}, {"frequency_cm-1": 42, "symmetry": "A2u", "allowed_in": "infrared", "gruneisen_parameter": null, "slope_cm-1_per_GPa": null, "kinetic_energy_and_motion": "Cs 88%"}, {"frequency_cm-1": 43, "symmetry": "A1u", "allowed_in": "neither Raman nor infrared", "gruneisen_parameter": null, "slope_cm-1_per_GPa": null, "kinetic_energy_and_motion": "Br 100%"}, {"frequency_cm-1": 43, "symmetry": "A2g", "allowed_in": "neither Raman nor infrared", "gruneisen_parameter": null, "slope_cm-1_per_GPa": null, "kinetic_energy_and_motion": "Br 89%; turns MnBr₄ groups"}, {"frequency_cm-1": 43, "symmetry": "B2g", "allowed_in": "Raman", "gruneisen_parameter": null, "slope_cm-1_per_GPa": null, "kinetic_energy_and_motion": "Br 52%, Cs 34%; shifts MnBr₄ groups"}, {"frequency_cm-1": 43, "symmetry": "Eg", "allowed_in": "Raman", "gruneisen_parameter": null, "slope_cm-1_per_GPa": null, "kinetic_energy_and_motion": "Cs 95%"}, {"frequency_cm-1": 44, "symmetry": "B2u", "allowed_in": "neither Raman nor infrared", "gruneisen_parameter": null, "slope_cm-1_per_GPa": null, "kinetic_energy_and_motion": "Br 100%; turns MnBr₄ groups"}, {"frequency_cm-1": 45, "symmetry": "Eu", "allowed_in": "infrared", "gruneisen_parameter": null, "slope_cm-1_per_GPa": null, "kinetic_energy_and_motion": "Cs 95%"}, {"frequency_cm-1": 46, "symmetry": "B1u", "allowed_in": "neither Raman nor infrared", "gruneisen_parameter": null, "slope_cm-1_per_GPa": null, "kinetic_energy_and_motion": "Cs 61%, Br 39%"}, {"frequency_cm-1": 47, "symmetry": "A2u", "allowed_in": "infrared", "gruneisen_parameter": null, "slope_cm-1_per_GPa": null, "kinetic_energy_and_motion": "Br 95%"}, {"frequency_cm-1": 51, "symmetry": "B1g", "allowed_in": "Raman", "gruneisen_parameter": 1.9, "slope_cm-1_per_GPa": 6.8, "kinetic_energy_and_motion": "Cs 63%, Br 37%"}, {"frequency_cm-1": 53, "symmetry": "Eu", "allowed_in": "infrared", "gruneisen_parameter": 2.3, "slope_cm-1_per_GPa": 8.9, "kinetic_energy_and_motion": "Br 69%, Cs 26%"}, {"frequency_cm-1": 58, "symmetry": "Eg", "allowed_in": "Raman", "gruneisen_parameter": 2.6, "slope_cm-1_per_GPa": 10.9, "kinetic_energy_and_motion": "Br 86%; turns MnBr₄ groups"}, {"frequency_cm-1": 63, "symmetry": "B1g", "allowed_in": "Raman", "gruneisen_parameter": 2.2, "slope_cm-1_per_GPa": 10.0, "kinetic_energy_and_motion": "Br 63%, Cs 37%; bends MnBr₄ groups"}, {"frequency_cm-1": 64, "symmetry": "A1g", "allowed_in": "Raman", "gruneisen_parameter": 2.0, "slope_cm-1_per_GPa": 9.4, "kinetic_energy_and_motion": "Cs 88%"}, {"frequency_cm-1": 67, "symmetry": "Eu", "allowed_in": "infrared", "gruneisen_parameter": 2.1, "slope_cm-1_per_GPa": 10.3, "kinetic_energy_and_motion": "Br 51%, Cs 48%"}, {"frequency_cm-1": 67, "symmetry": "Eg", "allowed_in": "Raman", "gruneisen_parameter": 2.8, "slope_cm-1_per_GPa": 13.4, "kinetic_energy_and_motion": "Br 58%, Cs 40%"}, {"frequency_cm-1": 69, "symmetry": "A1u", "allowed_in": "neither Raman nor infrared", "gruneisen_parameter": 1.4, "slope_cm-1_per_GPa": 7.2, "kinetic_energy_and_motion": "Br 100%; bends MnBr₄ groups"}, {"frequency_cm-1": 70, "symmetry": "A2g", "allowed_in": "neither Raman nor infrared", "gruneisen_parameter": 1.9, "slope_cm-1_per_GPa": 9.4, "kinetic_energy_and_motion": "Cs 97%"}, {"frequency_cm-1": 71, "symmetry": "A2u", "allowed_in": "infrared", "gruneisen_parameter": 2.1, "slope_cm-1_per_GPa": 10.6, "kinetic_energy_and_motion": "Br 62%, Cs 38%"}, {"frequency_cm-1": 72, "symmetry": "B1u", "allowed_in": "neither Raman nor infrared", "gruneisen_parameter": 2.0, "slope_cm-1_per_GPa": 10.5, "kinetic_energy_and_motion": "Br 62%, Cs 38%; bends MnBr₄ groups"}, {"frequency_cm-1": 76, "symmetry": "Eu", "allowed_in": "infrared", "gruneisen_parameter": 1.1, "slope_cm-1_per_GPa": 6.0, "kinetic_energy_and_motion": "Br 83%"}, {"frequency_cm-1": 82, "symmetry": "A1g", "allowed_in": "Raman", "gruneisen_parameter": 1.9, "slope_cm-1_per_GPa": 11.5, "kinetic_energy_and_motion": "Br 89%; bends MnBr₄ groups"}, {"frequency_cm-1": 84, "symmetry": "Eg", "allowed_in": "Raman", "gruneisen_parameter": 0.9, "slope_cm-1_per_GPa": 5.4, "kinetic_energy_and_motion": "Br 65%, Cs 18%, Mn 16%; bends MnBr₄ groups"}, {"frequency_cm-1": 84, "symmetry": "B2g", "allowed_in": "Raman", "gruneisen_parameter": 2.3, "slope_cm-1_per_GPa": 14.2, "kinetic_energy_and_motion": "Br 54%, Cs 46%"}, {"frequency_cm-1": 88, "symmetry": "A2u", "allowed_in": "infrared", "gruneisen_parameter": 0.8, "slope_cm-1_per_GPa": 4.9, "kinetic_energy_and_motion": "Br 55%, Cs 24%, Mn 21%; bends MnBr₄ groups"}, {"frequency_cm-1": 89, "symmetry": "Eu", "allowed_in": "infrared", "gruneisen_parameter": 1.5, "slope_cm-1_per_GPa": 9.7, "kinetic_energy_and_motion": "Br 78%"}, {"frequency_cm-1": 90, "symmetry": "Eu", "allowed_in": "infrared", "gruneisen_parameter": 2.2, "slope_cm-1_per_GPa": 14.5, "kinetic_energy_and_motion": "Br 64%, Cs 34%"}, {"frequency_cm-1": 93, "symmetry": "B2g", "allowed_in": "Raman", "gruneisen_parameter": 0.8, "slope_cm-1_per_GPa": 5.1, "kinetic_energy_and_motion": "Br 60%, Cs 20%, Mn 19%; bends MnBr₄ groups"}, {"frequency_cm-1": 171, "symmetry": "A1g", "allowed_in": "Raman", "gruneisen_parameter": 0.46, "slope_cm-1_per_GPa": 5.7, "kinetic_energy_and_motion": "Br 99%; stretches Mn–Br symmetrically"}, {"frequency_cm-1": 171, "symmetry": "B1u", "allowed_in": "neither Raman nor infrared", "gruneisen_parameter": 0.47, "slope_cm-1_per_GPa": 5.8, "kinetic_energy_and_motion": "Br 100%; stretches Mn–Br symmetrically"}, {"frequency_cm-1": 228, "symmetry": "Eu", "allowed_in": "infrared", "gruneisen_parameter": 0.46, "slope_cm-1_per_GPa": 7.5, "kinetic_energy_and_motion": "Mn 62%, Br 38%; stretches Mn–Br antisymmetrically"}, {"frequency_cm-1": 231, "symmetry": "Eg", "allowed_in": "Raman", "gruneisen_parameter": 0.47, "slope_cm-1_per_GPa": 7.9, "kinetic_energy_and_motion": "Mn 64%, Br 36%; stretches Mn–Br antisymmetrically"}, {"frequency_cm-1": 238, "symmetry": "B2g", "allowed_in": "Raman", "gruneisen_parameter": 0.31, "slope_cm-1_per_GPa": 5.4, "kinetic_energy_and_motion": "Mn 67%, Br 33%; stretches Mn–Br antisymmetrically"}, {"frequency_cm-1": 238, "symmetry": "A2u", "allowed_in": "infrared", "gruneisen_parameter": 0.34, "slope_cm-1_per_GPa": 5.8, "kinetic_energy_and_motion": "Mn 67%, Br 33%; stretches Mn–Br antisymmetrically"}], "bulk_modulus_GPa": 14, "percent_change_of_axes_for_1_percent_of_volume": {"a": 0.4, "c": 0.2}}, "structure": {"cell": {"a": 9.447, "c": 15.492}, "sites": [["Cs", "4a", 0, 0, 0.25], ["Cs", "8h", 0.1553, 0.6553, 0], ["Mn", "4b", 0, 0.5, 0.25], ["Br", "4c", 0, 0, 0], ["Br", "16l", 0.15, 0.65, 0.3462]], "relaxed_in": "r²SCAN+U+rVV10 (U = 1.7 eV on Mn)", "starting_structure": "a calculated one from the Materials Project"}, "ground_state": {"method": "r²SCAN+U+rVV10", "program": "dft", "energy_above_hull_meV_per_atom": 13, "magnetic_order": "ferromagnetic", "kind_of_order_is_decided_in_this_method": false}, "notes_on_the_results": {"notes": ["A separate calculation of its harmonic spectrum, by frozen waves, found no imaginary mode at its own wavevectors.", "The remaining notes are on the crystal's structure and ground state.", "The magnetic order is undecided, since the lowest states are too close to rank with confidence.", "The gap depends on the order: in r²SCAN+U+rVV10 and on the same k-points, another state, with opposed spins and no net moment, has a gap that is 0.19 eV wider."]}, "run_times": {"this_property": ["r²SCAN+U+rVV10 relaxation in a fixed cell, 5 runs (18 atoms, 75 k-points, spin-polarised): from 17 s (1 step) to 37 s (3 steps) on 16 vCPUs (AMD EPYC), summing to 2.0 min.", "r²SCAN+U+rVV10 finite-difference Γ-point phonons with their ground state, 3 runs (18 atoms, 16 k-points, spin-polarised): 2.1 to 3.1 min each on 16 vCPUs (Intel Xeon), summing to 7.9 min.", "Together these used 2.6 vCPU-hours."]}}